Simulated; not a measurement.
{"formula": "LiMoFeAl", "space_group": "F-43m", "property": "optical response and colour of a metal", "method": {"name": "r²SCAN", "program": "dft", "known_error": "In our tests on 21 metals, its reflectance near 633 nm missed the measured one by 4 percentage points in the median, but by 19 to 28 in copper, TiN and AuAl₂, and in an earlier test by 38 in VN."}, "notes": ["The spectrum is that of independent particles, without local fields or spin–orbit coupling. The free electrons' damping isn't calculated, but taken as 0.1 eV. The transitions between bands are smeared by 0.1 eV, and their lifetimes, which would smooth peaks and dips, are left out.", "A reflectance is a flat surface's at normal incidence, and the colour is that of its mirror reflection in daylight. They and ε are means over polarisations. The film is free-standing and has that mean ε, and the sunlight is AM1.5G. The sphere is far smaller than the wavelength, and a value for a range is a mean over photon energy.", "The remaining notes are on the crystal's structure and ground state.", "r²SCAN puts the magnetic metals Cr, Fe and Co too low in energy beside many of their compounds, so one that has been made can seem unstable, most of all where that element is among its competing phases."], "caution": "Some of these results are doubtful; see the notes after them.", "values": {"unscreened_plasma_energy_of_free_electrons_eV": null, "lowest_plasmon_eV": null, "interband_onset_eV": 0.57, "reflectance_percent": {"450 nm": 59, "550 nm": 63, "633 nm": 66, "650 nm": 66}, "permittivity_at_633_nm": {"ε1": -6.6, "ε2": 37}, "interband_ε2": {"0.5 eV": 0.22, "0.75 eV": 10, "1 eV": 33, "1.25 eV": 72, "1.5 eV": 71, "2 eV": 35, "3 eV": 18, "5 eV": 6.6}, "plasmonic_quality_−ε1/ε2_at_633_nm": 0.18, "colour_CIELAB": {"L*": 84, "a*": 1, "b*": 3, "C*": 3}, "sunlight_absorbed_by_an_opaque_piece_percent": 35, "daylight_through_a_10_nm_film_percent": 14, "absorption_of_a_small_sphere_in_water_um2_per_um3": {"400 to 700 nm": 11, "700 to 1350 nm": 1.7}, "mean_interband_ε2_from_800_to_2500_nm": 42}, "structure": {"cell": {"a": 5.81}, "sites": [["Li", "4a", 0, 0, 0], ["Mo", "4c", 0.25, 0.25, 0.25], ["Fe", "4b", 0.5, 0.5, 0.5], ["Al", "4d", 0.75, 0.75, 0.75]], "relaxed_in": "r²SCAN", "starting_structure": "a calculated one from the Open Quantum Materials Database"}, "ground_state": {"method": "r²SCAN", "program": "dft", "energy_above_hull_meV_per_atom": 148, "magnetic_order": "none"}, "notes_on_the_results": {"notes": ["In this method it is a semimetal, whose few free carriers depend on how the Fermi level is smeared. Their plasma energy comes out about 1.4 eV, which is too rough to count as a value, and the plasmon gets none either.", "Up to 8 eV, the mean ε₂ of the transitions between bands has local peaks of 107 at 1.4 eV and 7.1 at 6.6 eV. It first reaches 1 at 0.57 eV.", "Between 0.5 and 5 eV, a small sphere of it in water absorbs with its most prominent peak at 3.24 eV, where its cross-section for each volume is 24 μm² per μm³ and ε is −2.7 + 15i. By 5 eV that cross-section has risen further, to 81. The sphere's plasmon needs ε₁ near −3.5 and a small ε₂."]}, "run_times": {"this_property": ["r²SCAN single point with independent-particle optics (4 atoms, 11×11×11 k-mesh, 46 bands, k·p interpolation between the k-points): 16 s on 4 vCPUs (Intel Xeon)."]}}